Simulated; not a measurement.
{"material": "amorphous SiO₂/largely crystalline HfO₂ with an oxide layer of 50% Ca and 50% Y", "family": "dipole layers between amorphous silica and largely crystalline hafnia", "design": {"dopant": "Ca", "codopant": "Y", "share": 50}, "added_cations_1e14_per_cm2": {"Ca": 3.63, "Y": 3.63}, "method": "Learned potentials made this structure. NEP89 quenched the two films, and PET-MAD relaxed them, and then, with every mass set to 25 u, melted the middle of the stack at 5000 K, held it at 3200 K for 4.5 ps, cooled it to 1400 K in 9 ps and then to 100 K, and relaxed it. r²SCAN at 500 eV (PAW, Γ point, dipole correction) then relaxed it for up to 12 steps, towards 0.12 eV/Å. Atoms tagged 0 stayed where the potentials put them, and those tagged 2 moved as one body. The undoped stacks' and crystalline oxides' values were calculated beforehand in the DFT code, with the same PAW files. A threshold shift is the vacuum step of a blank, which is the same stack with a layer of HfO₂, less this stack's.", "check_against_measurements": "This method missed its check: for six elements, differences between mean shifts were 0.32 V off, where 0.25 was allowed and predicting no change gives 0.44. That supports a large change's direction, and not its size. The other quantities are unchecked. No measured shift was compared for Ca. Measured with Y alone, in other stacks: −0.14 V for 0.1 nm of its oxide, and −0.22 V for 0.7 nm (Zheng et al., IEEE Transactions on Electron Devices, 2022).", "limits": "There is no silicon channel, gate metal or fixed charge, and the layer was put at the interface by hand. The potentials have no explicit long-range electrostatics. PET-MAD's energies favour large dipoles more than r²SCAN's do, so it probably exaggerates differences between layers. The slab's free faces can set its gap. The melt's height is fixed by an assumed volume for each oxide, which the added thickness mostly repeats.", "note": "This is one small glass. Its step scatters from glass to glass by 0.6 to 1.2 V, depending on the layer, so only the mean of many is a prediction. A state's shares are as the DFT code divides it among the atoms, and another division would give other shares.", "zero_of_the_shifts": "The blank only adds HfO₂ to HfO₂, which should shift nothing, yet its vacuum step lies 0.26 ± 0.05 V from that of the stack with no layer, for an unknown cause. So the zero of these shifts is unsure by about that much, and those from the blank were mostly more negative than the measured ones.", "threshold_shift_of_all_cells_V": {"mean": -0.735, "standard_error": 0.08, "cells": 128, "mean_from_the_stack_with_no_layer": -0.47}, "r2SCAN": {"vacuum_step_hafnia_less_silica_eV": -1.79, "slab_gap_eV": 3.502, "highest_filled_state_shares": {"Si": 0.04, "O": 0.94, "Hf": 0.0, "Ca": 0.02, "Y": 0.0}, "lowest_empty_state_shares": {"Si": 0.01, "O": 0.41, "Hf": 0.58, "Ca": 0.0, "Y": 0.0}, "threshold_shift_V": -0.127, "largest_force_left_eV_per_angstrom": 0.784, "dopants": {"Ca": {"effective_coordination_number": 4.54, "oxygen_bond_angstrom": 2.307, "share_of_its_oxygens_on_Si": 0.65, "share_of_its_oxygens_on_Hf": 0.41}, "Y": {"effective_coordination_number": 5.29, "oxygen_bond_angstrom": 2.272, "share_of_its_oxygens_on_Si": 0.5, "share_of_its_oxygens_on_Hf": 0.6}}, "Si_O_Si_bridges": 39, "oxygens_on_one_Si": 19, "O_O_bonds": 0}, "structure_from_the_learned_potentials": {"cell_angstrom": [10.5, 10.5, 29.0], "elements": "Si Si O O Si O Si O O O O O Si O O O Si O O O O Si O O Si O O O O O Si O O O O O O Si O O Si O O O Si O O O O O O Si O Si O O O Si O Si Si O Si Si Si Si Si O Si O Si O O O O Hf O Hf O O Hf O O Hf Hf Hf O Hf Hf O Hf O O O O O O O O Hf Hf O O O Hf Hf O Hf O O O O O Hf O O Hf Hf O O O Hf O O O O O Hf O O O Hf Hf O O O O Hf Hf Hf O O O O Ca O O Y O O Y Ca Ca O O Y O O Y Ca O O", "tags": "111011001010100101001111001110011000111011100111001000000111101000000110222122221111121121111222212122212212221121122211112111211122212211212121111111111111111111", "positions_angstrom": [[9.318, 8.876, 11.275], [0.793, 7.406, 13.026], [2.091, 8.355, 12.995], [8.092, 8.083, 7.859], [0.253, 2.979, 9.167], [9.854, 8.163, 12.656], [3.524, 4.917, 7.884], [3.116, 3.634, 6.94], [4.956, 7.877, 9.028], [4.098, 6.416, 5.392], [3.569, 2.369, 11.134], [0.769, 2.7, 5.963], [3.594, 8.376, 12.286], [2.774, 8.664, 6.362], [2.64, 6.227, 7.525], [7.443, 1.438, 10.015], [5.498, 5.743, 6.025], [0.588, 4.363, 9.991], [1.29, 6.825, 5.437], [4.812, 10.078, 5.956], [5.574, 10.16, 10.226], [4.558, 3.256, 10.226], [6.658, 4.337, 16.592], [1.371, 1.218, 12.263], [6.309, 0.128, 6.151], [5.06, 5.32, 7.531], [7.05, 9.556, 17.533], [7.546, 3.98, 14.176], [3.705, 4.47, 9.451], [6.863, 2.955, 7.594], [2.055, 2.389, 6.92], [5.127, 2.223, 9.144], [4.224, 6.926, 12.14], [10.346, 6.828, 7.778], [1.585, 2.335, 8.478], [8.13, 5.674, 8.872], [10.326, 10.095, 11.004], [6.791, 0.239, 11.054], [3.357, 9.113, 10.85], [6.619, 6.899, 5.969], [10.38, 1.081, 11.628], [9.202, 1.501, 12.628], [1.034, 6.2, 11.923], [3.594, 10.123, 8.392], [2.75, 7.057, 6.132], [9.733, 4.361, 12.377], [5.702, 4.009, 11.12], [7.824, 9.531, 11.43], [6.418, 1.572, 5.391], [9.166, 7.465, 5.537], [10.172, 2.055, 10.336], [3.431, 10.082, 6.785], [10.021, 4.987, 6.026], [7.791, 7.989, 6.251], [2.642, 0.963, 6.421], [6.151, 4.342, 5.417], [6.517, 0.387, 7.736], [6.78, 5.158, 15.172], [9.383, 7.778, 10.109], [4.367, 9.236, 9.567], [2.577, 2.264, 12.402], [9.66, 3.036, 7.947], [0.646, 4.657, 11.609], [9.029, 7.041, 8.698], [10.364, 6.546, 6.167], [6.956, 3.012, 5.961], [6.589, 1.735, 8.621], [8.534, 3.008, 5.564], [9.867, 3.431, 6.372], [0.568, 6.799, 14.504], [5.262, 7.439, 18.753], [7.341, 9.453, 5.698], [5.931, 7.356, 23.602], [8.324, 9.105, 21.595], [3.124, 0.355, 23.55], [5.4, 3.755, 18.061], [5.602, 2.106, 21.791], [9.74, 0.352, 22.08], [5.931, 0.356, 23.603], [3.074, 9.107, 21.593], [0.34, 7.338, 18.412], [9.403, 2.172, 18.094], [1.46, 2.016, 17.648], [2.772, 2.097, 19.452], [0.14, 3.866, 18.026], [7.075, 9.105, 23.18], [4.268, 7.347, 20.038], [7.971, 2.107, 19.481], [4.489, 7.356, 22.076], [2.777, 4.263, 14.815], [2.824, 9.17, 19.494], [1.683, 0.387, 19.647], [6.842, 7.356, 19.196], [5.602, 5.605, 21.79], [3.073, 2.107, 21.593], [0.682, 0.352, 23.606], [3.073, 5.609, 21.594], [4.241, 3.89, 19.928], [8.372, 3.856, 23.554], [8.207, 5.583, 19.541], [1.827, 5.603, 23.181], [5.931, 3.857, 23.604], [0.352, 9.104, 21.793], [4.566, 8.807, 18.126], [7.076, 5.605, 23.181], [1.826, 2.103, 23.181], [9.486, 5.674, 18.022], [7.076, 2.104, 23.181], [0.681, 3.854, 23.609], [3.122, 3.855, 23.549], [4.807, 6.08, 18.018], [3.507, 4.206, 17.416], [8.323, 2.107, 21.596], [5.267, 0.427, 14.085], [1.651, 3.856, 19.537], [3.123, 7.356, 23.552], [9.739, 7.353, 22.081], [4.49, 3.856, 22.076], [4.209, 2.003, 18.045], [9.438, 3.918, 19.926], [6.922, 4.017, 19.464], [2.918, 5.448, 19.301], [0.351, 5.603, 21.794], [6.701, 2.017, 17.82], [1.521, 5.8, 17.726], [9.416, 7.368, 19.977], [0.351, 2.104, 21.796], [5.471, 0.325, 18.007], [1.799, 7.304, 19.773], [4.212, 0.268, 19.839], [0.683, 7.353, 23.606], [1.828, 9.102, 23.18], [9.739, 3.853, 22.082], [9.444, 8.792, 17.86], [8.372, 7.356, 23.555], [8.372, 0.354, 23.553], [6.889, 0.339, 19.701], [8.078, 9.188, 19.354], [4.491, 0.357, 22.078], [0.173, 0.321, 18.005], [5.601, 9.106, 21.79], [9.455, 0.245, 19.76], [8.323, 5.608, 21.596], [4.65, 0.674, 15.994], [8.347, 2.129, 15.941], [1.867, 3.77, 12.308], [3.529, 1.864, 13.675], [2.982, 2.545, 15.94], [7.093, 0.134, 14.854], [4.506, 9.339, 13.298], [7.812, 3.057, 12.128], [4.065, 4.954, 12.985], [6.033, 6.112, 9.617], [10.166, 3.726, 16.084], [6.352, 1.152, 12.342], [8.337, 9.192, 15.818], [1.467, 9.072, 17.908], [5.322, 5.597, 14.713], [9.691, 5.141, 14.58], [3.317, 5.949, 15.974], [9.76, 0.278, 16.214], [7.933, 6.338, 15.252]]}, "structure_after_r2SCAN": {"cell_angstrom": [10.5, 10.5, 29.0], "elements": "Si Si O O Si O Si O O O O O Si O O O Si O O O O Si O O Si O O O O O Si O O O O O O Si O O Si O O O Si O O O O O O Si O Si O O O Si O Si Si O Si Si Si Si Si O Si O Si O O O O Hf O Hf O O Hf O O Hf Hf Hf O Hf Hf O Hf O O O O O O O O Hf Hf O O O Hf Hf O Hf O O O O O Hf O O Hf Hf O O O Hf O O O O O Hf O O O Hf Hf O O O O Hf Hf Hf O O O O Ca O O Y O O Y Ca Ca O O Y O O Y Ca O O", "tags": "111011001010100101001111001110011000111011100111001000000111101000000110222122221111121121111222212122212212221121122211112111211122212211212121111111111111111111", "positions_angstrom": [[9.362, 8.888, 11.271], [0.719, 7.252, 12.91], [2.106, 8.083, 12.899], [8.092, 8.083, 7.859], [0.243, 2.978, 9.136], [9.81, 8.138, 12.685], [3.524, 4.917, 7.884], [3.116, 3.634, 6.94], [5.022, 7.894, 8.878], [4.098, 6.416, 5.392], [3.7, 2.647, 11.374], [0.769, 2.7, 5.963], [3.53, 8.068, 12.025], [2.774, 8.664, 6.362], [2.64, 6.227, 7.525], [7.471, 1.413, 9.976], [5.498, 5.743, 6.025], [0.396, 4.454, 9.781], [1.29, 6.825, 5.437], [4.812, 10.078, 5.956], [5.546, 10.094, 10.226], [4.591, 3.268, 10.182], [6.648, 4.308, 16.683], [1.34, 1.354, 12.414], [6.309, 0.128, 6.151], [5.06, 5.32, 7.531], [6.723, 8.822, 16.903], [7.476, 3.688, 14.138], [3.709, 4.45, 9.434], [6.863, 2.955, 7.594], [2.055, 2.389, 6.92], [5.103, 2.15, 9.164], [4.11, 6.612, 11.734], [10.346, 6.828, 7.778], [1.585, 2.335, 8.478], [8.13, 5.674, 8.872], [10.393, 10.109, 11.104], [6.795, 0.195, 10.979], [3.278, 8.93, 10.675], [6.619, 6.899, 5.969], [10.429, 1.122, 11.672], [9.184, 1.501, 12.624], [0.815, 6.262, 11.636], [3.594, 10.123, 8.392], [2.75, 7.057, 6.132], [9.547, 4.403, 12.2], [5.852, 4.022, 10.947], [7.859, 9.529, 11.365], [6.418, 1.572, 5.391], [9.166, 7.465, 5.537], [10.217, 2.071, 10.358], [3.431, 10.082, 6.785], [10.021, 4.987, 6.026], [7.791, 7.989, 6.251], [2.642, 0.963, 6.421], [6.151, 4.342, 5.417], [6.517, 0.387, 7.736], [6.684, 4.845, 15.097], [9.416, 7.822, 10.085], [4.372, 9.183, 9.486], [2.545, 2.466, 12.564], [9.66, 3.036, 7.947], [0.459, 4.711, 11.388], [9.029, 7.041, 8.698], [10.364, 6.546, 6.167], [6.956, 3.012, 5.961], [6.589, 1.735, 8.621], [8.534, 3.008, 5.564], [9.867, 3.431, 6.372], [0.534, 6.419, 14.292], [4.851, 6.713, 18.068], [7.341, 9.453, 5.698], [5.486, 6.598, 22.89], [7.879, 8.347, 20.883], [2.679, -0.403, 22.837], [5.026, 3.053, 17.548], [5.158, 1.348, 21.079], [9.296, -0.406, 21.368], [5.486, -0.402, 22.89], [2.629, 8.349, 20.88], [-0.014, 6.594, 17.724], [9.063, 1.396, 17.282], [1.146, 1.204, 17.044], [2.372, 1.291, 18.804], [-0.152, 3.018, 17.371], [6.63, 8.347, 22.467], [3.829, 6.648, 19.342], [7.619, 1.391, 18.744], [4.044, 6.598, 21.363], [2.756, 3.413, 13.964], [2.45, 8.399, 18.799], [1.281, -0.415, 19.001], [6.412, 6.618, 18.513], [5.158, 4.847, 21.078], [2.628, 1.349, 20.881], [0.237, -0.406, 22.893], [2.628, 4.851, 20.881], [3.838, 3.178, 19.24], [7.927, 3.099, 22.842], [7.77, 4.785, 18.59], [1.382, 4.845, 22.468], [5.486, 3.099, 22.892], [-0.093, 8.346, 21.08], [4.207, 8.082, 17.441], [6.631, 4.847, 22.468], [1.382, 1.346, 22.468], [9.288, 4.89, 17.166], [6.631, 1.347, 22.468], [0.236, 3.096, 22.896], [2.677, 3.098, 22.836], [4.287, 5.343, 17.421], [3.194, 3.405, 16.641], [7.878, 1.349, 20.884], [5.17, 0.008, 13.738], [1.295, 3.107, 18.837], [2.678, 6.598, 22.839], [9.294, 6.595, 21.368], [4.045, 3.099, 21.364], [3.84, 1.268, 17.474], [9.036, 3.167, 19.12], [6.517, 3.215, 19.008], [2.513, 4.764, 18.665], [-0.094, 4.846, 21.081], [6.283, 1.431, 17.169], [1.296, 5.142, 17.041], [8.97, 6.532, 19.202], [-0.094, 1.346, 21.083], [5.145, -0.401, 17.414], [1.351, 6.559, 19.156], [3.805, -0.497, 19.178], [0.238, 6.596, 22.893], [1.383, 8.344, 22.467], [9.294, 3.095, 21.369], [9.133, 8.122, 17.235], [7.928, 6.598, 22.843], [7.928, -0.404, 22.841], [6.523, -0.361, 19.039], [7.694, 8.442, 18.676], [4.046, -0.401, 21.365], [-0.163, -0.482, 17.36], [5.157, 8.348, 21.077], [9.057, -0.469, 19.082], [7.878, 4.85, 20.883], [4.386, -0.098, 15.533], [8.637, 1.302, 14.858], [1.655, 3.818, 11.946], [3.598, 1.285, 13.447], [2.722, 1.668, 15.416], [7.023, -0.359, 14.44], [4.629, 8.854, 12.949], [7.756, 3.035, 11.901], [4.303, 4.714, 12.608], [6.044, 6.155, 9.57], [10.322, 3.0, 15.37], [6.364, 1.124, 12.235], [8.102, 8.483, 15.192], [1.152, 8.288, 17.223], [5.196, 5.097, 14.593], [9.562, 4.802, 14.476], [2.906, 5.179, 15.384], [9.731, -0.567, 15.472], [7.723, 6.113, 14.975]]}, "run_times": ["melt and quench of 2 cells with the learned potential PET-MAD, 64 runs (162 atoms): 2,284 to 5,014 s each on 4 vCPUs (AMD EPYC, Intel Xeon).", "r²SCAN relaxation, 128 runs (162 atoms): 101 to 951 s each on 16 vCPUs (AMD EPYC, Intel Xeon).", "HSE06 single point, 4 runs (162 atoms): 421 to 576 s each on 16 vCPUs (AMD EPYC)."]}